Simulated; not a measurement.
{"reaction": "Mo(CO)5(SMe2) → Mo(CO)5 + Me2S", "what": "Loss of SMe2 from pentacarbonyl(dimethyl sulfide)molybdenum as a neutral molecule, in the gas", "ligands": {"CO": "carbonyl", "SMe2": "dimethyl sulfide"}, "about": "Each species is calculated as one uncharged molecule in vacuum, in its lowest form found, whatever its form in a real solid, liquid or vapour. Molecules are chosen to fill series, and some have never been made.", "series": ["Loss of SMe2 from M(CO)5(SMe2) as a neutral molecule, in the gas", "Loss of L from Mo(CO)5L as a neutral molecule, in the gas"], "method": {"program": "The DFT code, in Gaussian basis sets, with all electrons and scalar relativity (X2C).", "structures": "Shapes, conformers and spins were searched with the learned potential OrbMol-v2. The lowest few of each spin were then relaxed in PBE0-D3(BJ), which also gave the harmonic vibrations. That used x2c-TZVPPall on C and H, and the energies' basis on other atoms.", "energies": "Single points on those structures, each with a search for lower electronic states, in x2c-TZVPPall (quadruple zeta from K on) with added diffuse functions, and with no counterpoise correction. Open shells are unrestricted, and so is a singlet where that lowers it. Each species has the spin that is lowest in ωB97M-V, which is the main method. ωB97M(2) is a double hybrid. Its second-order term can fail badly for a partly filled d shell, above all in the first row.", "CCSD(T)": "On restricted Hartree–Fock orbitals, in x2c-TZVPPall, plus MP2's change on going to x2c-QZVPPall with added diffuse functions. Hf to Hg instead have cc-pwCVTZ-PP and cc-pwCVQZ-PP, with core potentials. The valence is correlated, with any shells just under it, and the rest is frozen. It isn't extrapolated to a complete basis.", "thermal_terms": "An ideal gas at 1 bar, of rigid rotors with PBE0-D3(BJ)'s unscaled harmonic vibrations. The entropy of modes under about 100 cm⁻¹ is damped by Grimme's formula. Only one conformer counts, so entropies and free energies of floppy molecules are rough. All the methods share these terms, and the spin–orbit shift.", "charges_and_bond_orders": "Intrinsic charges and spin populations come from the DFT code's own form of intrinsic atomic orbitals, and bond orders are Wiberg–Mayer indices in similar orbitals.", "spin_orbit_coupling": "Its shift is that of self-consistent two-component PBE0, in a triple-zeta basis with spin–orbit core potentials on heavy atoms. A light degenerate radical has its first-order lowering instead, and a free F, Cl or Br atom has its hydride's shift plus that lowering (an atom's from the DFT code's built-in PBE atom)."}, "check_against_measurements": "On 25 measured binding enthalpies of neutral ligands (mostly CO on transition metals, and amines and ethers on group 13), ωB97M-V is off by a mean of 13 kJ/mol (12%), and misses the marks that were set beforehand. Its changes between like molecules are 52% off, and 23 of the 27 clear ones have the right sign. The other methods' mean errors are PBE0-D3(BJ) 14% (a miss), r²SCAN-D4 17% (a miss), ωB97M(2) 27% (a miss), CCSD(T) 9.9% on 18. CCSD(T)'s leaves out 2 cases with a free Cu atom or opposed spins, withheld by a rule made after this check showed that such values can be far off.", "check_of_the_search": "Of 139 random reactions that were searched again, with 2.5 times the effort and other random starts, 0 of 263 species and 2 of 32 saddles came out over 4 kJ/mol lower. The largest fall in a barrier was 41 kJ/mol (13%). The reaction enthalpies moved by a mean of 0.1 kJ/mol (0.04%). That leaves out 1 whose repeat hadn't ended.", "products_less_reactants": {"enthalpy_at_298_K_kJ_per_mol": {"ωB97M-V": 130.4, "PBE0-D3(BJ)": 138.3, "r²SCAN-D4": 134.0, "ωB97M(2)": 144.6, "CCSD(T)": 140.1}, "agreement": "The 5 values agree on its sign. They span 14 kJ/mol, or 11% of ωB97M-V's.", "its_parts_kJ_per_mol": {"ωB97M-V electronic energy": 136.9, "spin–orbit shift": -0.1, "PBE0-D3(BJ) zero-point energy": -5.8, "heating to 298 K": -0.6}, "PBE0-D3(BJ)_entropy_at_298_K_J_per_mol_K": 163, "ωB97M-V_Gibbs_energy_at_1_bar_kJ_per_mol": {"298 K": 82, "500 K": 47, "700 K": 12}, "D3(BJ)_dispersion's_part_of_PBE0's_value_kJ_per_mol": 25.9}, "the_broken_bond_in_PBE0-D3(BJ)": {"ligand": "SMe2", "distances_Å": {"Mo–S": 2.556}, "bond_order": 0.35, "relaxed_force_constant_N_per_m": 97, "ligand's_intrinsic_charge_e": 0.24, "ligand's_Bader_charge_e": 0.1, "electronic_energy_to_part_the_unrelaxed_fragments_kJ_per_mol": 149, "their_relaxation_afterwards_kJ_per_mol": {"the rest": -4, "the ligand": 0}}, "ceilings_on_the_rate": {"method": "A rough ceiling, as no path was searched: the equilibrium constant, times the rate at which the two products would rejoin if every collision of hard spheres 5 Å across did so, and at most kT/h. A barrier to rejoining, a change of spin or the need to line up makes the real rate lower, perhaps by powers of ten. It's the forward rate alone, in the high-pressure limit, so a small molecule at a reactor's pressure can be far slower, and a surface far faster. The rates aren't checked against measurements, and an error of 10 kJ/mol changes one 8-fold at 300 °C. The methods share their entropies, whose error can be tenfold too, and isn't in the spread.", "200 °C": {"log10_of_the_rate_per_s": {"ωB97M-V": 4.1, "PBE0-D3(BJ)": 3.2, "r²SCAN-D4": 3.7, "ωB97M(2)": 2.5, "CCSD(T)": 3.0}, "spread_across_methods_in_powers_of_ten": 1.6, "in_ωB97M-V": {"set_by": "the products' parting", "ΔH_kJ_per_mol": 128, "log10_of_the_prefactor_of_exp(−ΔH/RT)_per_s": 18.2}}, "300 °C": {"log10_of_the_rate_per_s": {"ωB97M-V": 6.6, "PBE0-D3(BJ)": 5.9, "r²SCAN-D4": 6.3, "ωB97M(2)": 5.3, "CCSD(T)": 5.7}, "spread_across_methods_in_powers_of_ten": 1.3, "in_ωB97M-V": {"set_by": "the products' parting", "ΔH_kJ_per_mol": 126, "log10_of_the_prefactor_of_exp(−ΔH/RT)_per_s": 18.1}}, "400 °C": {"log10_of_the_rate_per_s": {"ωB97M-V": 8.4, "PBE0-D3(BJ)": 7.8, "r²SCAN-D4": 8.1, "ωB97M(2)": 7.3, "CCSD(T)": 7.6}, "spread_across_methods_in_powers_of_ten": 1.1, "in_ωB97M-V": {"set_by": "the products' parting", "ΔH_kJ_per_mol": 125, "log10_of_the_prefactor_of_exp(−ΔH/RT)_per_s": 18.0}}}, "species": [{"species": "Mo(CO)5(SMe2)", "name": "pentacarbonyl(dimethyl sulfide)molybdenum", "formula": "C7H6MoO5S", "spin": "singlet", "spins_tried": ["singlet", "triplet", "quintet"], "starts_relaxed": {"by the learned potential": 38, "by DFT, until clearly higher": 6}, "in_PBE0-D3(BJ)": {"bonds_to_the_centre": [{"ligand": "CO", "count": 3, "distances_Å": {"Mo–C": 2.034}, "bond_order": 0.85, "relaxed_force_constant_N_per_m": 211, "ligand's_intrinsic_charge_e": -0.09}, {"ligand": "CO", "count": 1, "distances_Å": {"Mo–C": 2.047}, "bond_order": 0.81, "relaxed_force_constant_N_per_m": 202, "ligand's_intrinsic_charge_e": -0.06}, {"ligand": "CO", "count": 1, "distances_Å": {"Mo–C": 1.981}, "bond_order": 1.01, "relaxed_force_constant_N_per_m": 273, "ligand's_intrinsic_charge_e": -0.08}, {"ligand": "SMe2", "count": 1, "distances_Å": {"Mo–S": 2.556}, "bond_order": 0.35, "relaxed_force_constant_N_per_m": 97, "ligand's_intrinsic_charge_e": 0.24}], "angles_degrees": {"C–Mo–C": [89, 90, 177, 179], "C–Mo–S": [90, 91, 179]}, "centre's_charge_e": {"intrinsic": 0.17, "Bader": 1.28}, "dipole_moment_D": 5.46, "highest_filled_level_eV": -6.35, "orbital_gap_eV": 4.61, "zero_point_energy_kJ_per_mol": 313.6, "entropy_at_298_K_J_per_mol_K": 562, "strongest_harmonic_infrared_bands_[cm⁻¹,km/mol]": [[397, 90], [617, 156], [2056, 5142], [2094, 121], [2175, 163]], "atoms_Å": "Mo 0.000 0.000 0.000; C 0.254 -1.186 -1.633; O 0.408 -1.850 -2.548; C -0.238 1.194 1.645; O -0.338 1.860 2.563; C 1.966 0.134 0.205; O 3.103 0.207 0.317; C 0.033 -1.645 1.203; O 0.087 -2.564 1.877; C 0.057 1.655 -1.189; O 0.122 2.582 -1.851; C -2.980 0.305 -1.920; S -2.540 -0.150 -0.237; C -3.005 -1.886 -0.284; H -2.737 1.359 -2.044; H -4.050 0.161 -2.067; H -2.413 -0.285 -2.638; H -4.074 -1.969 -0.479; H -2.782 -2.307 0.694; H -2.435 -2.416 -1.046"}}, {"species": "Mo(CO)5", "name": "pentacarbonylmolybdenum", "formula": "C5MoO5", "spin": "singlet", "spins_tried": ["singlet", "triplet", "quintet"], "starts_relaxed": {"by the learned potential": 42, "by DFT, until clearly higher": 4}, "in_PBE0-D3(BJ)": {"bonds_to_the_centre": [{"ligand": "CO", "count": 4, "distances_Å": {"Mo–C": 2.046}, "bond_order": 0.82, "relaxed_force_constant_N_per_m": 198, "ligand's_intrinsic_charge_e": -0.05}, {"ligand": "CO", "count": 1, "distances_Å": {"Mo–C": 1.924}, "bond_order": 1.24, "relaxed_force_constant_N_per_m": 331, "ligand's_intrinsic_charge_e": -0.04}], "angles_degrees": {"C–Mo–C": [88, 90, 177]}, "centre's_charge_e": {"intrinsic": 0.24, "Bader": 1.26}, "dipole_moment_D": 2.69, "highest_filled_level_eV": -7.0, "orbital_gap_eV": 3.77, "zero_point_energy_kJ_per_mol": 109.0, "entropy_at_298_K_J_per_mol_K": 441, "strongest_harmonic_infrared_bands_[cm⁻¹,km/mol]": [[390, 134], [609, 67], [637, 66], [2043, 948], [2081, 4539]], "atoms_Å": "Mo 0.000 0.000 0.000; C 1.717 0.763 -0.808; O 2.634 1.202 -1.319; C -0.893 0.400 -1.657; O -1.426 0.639 -2.645; C -1.771 -0.740 0.709; O -2.786 -1.134 1.038; C -0.516 1.865 0.662; O -0.837 2.914 0.965; C 0.463 -1.842 -0.761; O 0.684 -2.846 -1.246"}}, {"species": "Me2S", "name": "dimethyl sulfide", "formula": "C2H6S", "smiles": "CSC", "spin": "singlet"}], "run_times": ["search over shapes, conformers and spins, with the learned potential OrbMol-v2, 3 runs (9 to 20 atoms): 14 to 186 s each on 4 vCPUs (AMD EPYC, Intel Xeon).", "PBE0-D3(BJ) relaxations and vibrations, in the DFT code (20 atoms): 895 s on 16 vCPUs (AMD EPYC).", "single points in four functionals, with PBE0's charges and bond orders, in the DFT code (20 atoms): 113 s on 16 vCPUs (AMD EPYC).", "PBE0-D3(BJ) relaxations and vibrations, in the DFT code (11 atoms): 749 s on 8 vCPUs (AMD EPYC).", "single points in four functionals, with PBE0's charges and bond orders, in the DFT code (11 atoms): 157 s on 8 vCPUs (AMD EPYC).", "PBE0-D3(BJ) relaxations and vibrations, in the DFT code (9 atoms): 12 s on 4 vCPUs (AMD EPYC).", "single points in four functionals, with PBE0's charges and bond orders, in the DFT code (9 atoms): 29 s on 4 vCPUs (AMD EPYC).", "PBE0 single points without and with spin–orbit coupling, in the DFT code (20 atoms): 15 s on 8 vCPUs (AMD EPYC).", "CCSD(T) in a triple-zeta basis, and MP2 in a quadruple-zeta one, in the DFT code (20 atoms): 47 s on one H100.", "PBE0 single points without and with spin–orbit coupling, in the DFT code, 2 runs (9 to 11 atoms): 4 to 14 s each on 4 vCPUs (AMD EPYC).", "CCSD(T) in a triple-zeta basis, and MP2 in a quadruple-zeta one, in the DFT code (11 atoms): 331 s on 16 vCPUs (AMD EPYC).", "CCSD(T) in a triple-zeta basis, and MP2 in a quadruple-zeta one, in the DFT code (9 atoms): 10 s on 8 vCPUs (AMD EPYC).", "PBE0-D3(BJ) single points of the two unrelaxed fragments, in the DFT code (11 atoms): 10 s on 8 vCPUs (AMD EPYC)."]}